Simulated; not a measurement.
{"material": "perovskite BaZrO₃ with 2 Gd for Ba and 1 Ba vacancy in 8 formula units, in the lowest arrangement found, stress-free", "wanted": "its permittivity, soft modes and gap, as a capacitor's dielectric", "series": ["perovskite BaMO₃ with 2 Gd for Ba and 1 Ba vacancy in 8 formula units, in the lowest arrangement found, stress-free: M changes", "perovskite BaZrO₃ with 2 M for Ba and 1 Ba vacancy in 8 formula units, in the lowest arrangement found, stress-free: M changes", "perovskite AZrO₃ with 2 Gd for A and 1 A vacancy in 8 formula units, in the lowest arrangement found, stress-free: A changes"], "method": "Plane-wave PAW DFT in VASP 6.6.1 (a patched build, r10), at 0 K and without spin, in a neutral periodic cell, Ba₅Gd₂Zr₈O₂₄. It has a cutoff of 600 eV, mostly the GW potentials, a correction for Pulay stress, and 8 k-points, moved a quarter of a step off Γ. The 4f shell of Gd is held in the core. The learned potential PET-MAD relaxed all 6 distinct arrangements of the added and missing atoms. It then searched for distortions from 190 shaken starts, and PBEsol relaxed its lowest 6 minima and went on from the lowest. The arrangements had two searches, of which the second and longer favoured symmetric ones, and replaced the first only if PBEsol put it 3 meV per formula unit lower. As the cell repeats, its added Gd atoms form endless rows of sites under 4 Å apart. Each functional relaxed the atoms and the lattice itself, and went on downhill wherever a vibration at Γ was unstable, alone or with a strain, whose stiffness was taken from the learned potential. So only distortions with this cell's period were tried. Force constants are by central differences: along all 114 directions in PBEsol, and along the soft and polar ones (21 in r²SCAN+rVV10 and 19 in the LDA) in the others, with PBEsol's between the rest. Optical permittivities and Born charges are by perturbation theory, which VASP doesn't have for meta-GGAs. So each permittivity that is labelled r²SCAN+rVV10 has that functional's structure and forces, but PBEsol's optical part and Born charges on that structure. For fields of 1 MV/cm, the atoms are relaxed at fixed strain under the field's forces on their zero-field Born charges, with the symmetry that the field leaves. Gaps are on a finer mesh through Γ. A hybrid's is for the r²SCAN+rVV10 structure, as PBEsol's gap there plus the hybrid's change from it on a coarse mesh. The dielectric-dependent hybrid is PBE0 with its share of exact exchange set to 1 over PBEsol's mean optical permittivity there.", "definitions": "Permittivities are relative and at fixed strain, for one domain with classical ions at 0 K, and have no part from moving walls, hopping defects or carriers. a, b and c are the conventional axes of the ideal perovskite structure, as this cell deforms them. Where it shears them, values along a, b and c are along the three perpendicular directions that lie nearest to them. A mean is a third of the trace. A numerical range is for every force constant being 0.1 eV/Å² stiffer or softer, and a permittivity is given as over a value where a direction that carries a dipole is too flat to resolve. The permittivity between two fields is the change in electric displacement over the change in field, each applied to the relaxed cell. An axis's soft mode is the lowest transverse vibration that gives at least a tenth of the ions' permittivity along it, or else the one that gives most. Where several give about a tenth, a slight change in the forces can change which that is. A negative frequency is an imaginary one. A polar distortion is one that allows a polarisation which the ions on their ideal sites wouldn't, and may be only a dopant's off-centring. Shifts are from the nearest ideal sites, less the anions' mean shift. Their polarisation has no part from the electrons, and includes that of the atoms that move around a dopant or vacancy, which isn't ferroelectricity. Space groups hold within 0.012 Å, and coordinations are Hoppe's effective ones. A cell's framework is the bonds of the cations on Zr's sites, up to 1.3 times each one's mean length. The cell counts as its phase while it keeps most of the ideal framework's bonds, gains few others, and keeps roughly its shape, so it may be tilted, distorted, or rebuilt around a dopant.", "known_errors": ["Against measurements, where the first method is judged by marks that were set beforehand. In these checks alone, a cell with any polar distortion counts as having a 1/ε of 0, since none of the measured crystals is ferroelectric.", "1/ε of zirconates, hafnates, scandates and like perovskites at room temperature, in r²SCAN+rVV10, PBEsol and the LDA: 22 values are off by a mean 10%, 13% and 11%, or with signs −2.5%, −8% and −2.3% (mark 20%). That passes.", "1/ε between undoped oxides or their axes, in r²SCAN+rVV10, PBEsol and the LDA: 20 changes are off by 23%, 24% and 26% of their mean size (mark 50%); the sign is right in 20, 20 and 20 of 20 (mark 80%). That passes. Scored again afterwards, with each polar cell's own permittivity: 20 changes are off by 24%, 26% and 26% of their mean size; the sign is right in 20, 19 and 20 of 20.", "1/ε with doping or alloying, in rutile, perovskites and MgO, where Al in rutile has only a sign, in r²SCAN+rVV10, PBEsol and the LDA: 7 changes are off by 132%, 122% and 136% of their mean size (mark 50%); the sign is right in 8, 5 and 7 of 10 (mark 80%). That misses. Scored again afterwards, with each polar cell's own permittivity: 7 changes are off by 62%, 72% and 63% of their mean size; the sign is right in 8, 6 and 7 of 10.", "The permittivity in a field has no check against measurements for such oxides.", "Undoped oxides' soft modes at room temperature, in r²SCAN+rVV10, PBEsol and the LDA: 11 values are off by a mean 17%, 27% and 15%, or with signs −14%, −27% and −9% (mark 15%). That misses.", "Undoped oxides' lattice constants at room temperature, in r²SCAN+rVV10, PBEsol and the LDA: 12 values are off by a mean 0.2%, 0.3% and 1.2%, or with signs −0.2%, −0.3% and −1.2% (mark 0.5%). That passes.", "Undoped oxides' optical permittivity, which for the first method is PBEsol's on its structure, in r²SCAN+rVV10, PBEsol and the LDA: 7 values are off by a mean 15%, 16% and 15%, or with signs 15%, 16% and 15% (mark 10%). That misses.", "Undoped oxides' gaps, mostly optical ones, in HSE06, the dielectric-dependent hybrid, r²SCAN+rVV10, PBEsol and the LDA: 18 values are off by a mean 8%, 6%, 29%, 42% and 40%, or with signs −2.6%, 3.0%, −29%, −42% and −40% (mark 10%); 11 changes are off by 38%, 20%, 38%, 48% and 43% of their mean size (mark 50%); the sign is right in 10, 11, 10, 9 and 10 of 11 (mark 80%). That passes.", "A ferroelectric cell's permittivity is that of one frozen domain. So a dopant or strain that makes it more polar can lower it here, and yet raise it at room temperature, by bringing the Curie point nearer. No such permittivity has a check against measurements.", "A finer k-mesh moved a soft mode's force constant by up to 0.1 eV/Å² in rutile, anatase and SrTiO₃, which is about 3% of a permittivity of 100, and 30% of one of 1,000. Equivalent axes can differ by as much. Four cases were repeated whole on finer meshes, which moved their gaps by under 1%.", "In the first 63 repeats in Quantum ESPRESSO, with other potentials, PBEsol's 1/ε differed by a median 3%. Soft crystals differed more: KTaO₃'s permittivity was about 330 here and 2,500 there, and BaO's 109 and 75.", "A doped cell is one arrangement, and not an average over them. So the arrangement, and the cell's shape, can decide the sign of a change, and of a trend with the share.", "The learned potential slightly favours polar forms. Of the first 135 cells that were searched again from another seed, two ended lower, by 1 and 4 meV per formula unit. "], "doubts": ["Some of these results are doubtful; see the notes after them."], "static_permittivity_along_a_b_c": {"r²SCAN+rVV10": [30.5, 29.2, 33.1], "PBEsol": [31.8, 30.8, 35.0]}, "mean_static_permittivity": {"r²SCAN+rVV10": 30.9, "PBEsol": 32.5}, "optical_permittivity_along_a_b_c": {"PBEsol on the r²SCAN+rVV10 structure": [4.89, 4.79, 4.88], "PBEsol": [4.89, 4.78, 4.87]}, "along c (the most polarisable axis in PBEsol)": {"static_permittivity's_numerical_range": {"r²SCAN+rVV10": [32.3, 33.9], "PBEsol": [34.2, 35.9]}, "permittivity_between_fields_of_±1_MV_per_cm": {"r²SCAN+rVV10": 32.9, "PBEsol": 34.9}, "polarisation_gained_in_each_field_uC_per_cm2": {"r²SCAN+rVV10": [2.82, 2.82], "PBEsol": [3.0, 3.0]}, "energy_stored_in_each_field_J_per_cm3": {"r²SCAN+rVV10": [1.41, 1.41], "PBEsol": [1.49, 1.49]}}, "its_share_of_the_ions'_permittivity": {"r²SCAN+rVV10": [0.27, 0.2, 0.29], "PBEsol": [0.11, 0.21, 0.11]}, "the_cell's_lowest_and_highest_optical_vibration_per_cm": {"PBEsol": [58, 779]}, "gap_eV": {"r²SCAN+rVV10": 4.04, "PBEsol": 3.52, "HSE06": 5.08, "dielectric-dependent hybrid": 5.43}, "dielectric-dependent_hybrid's_share_of_exact_exchange": 0.206, "space_group": {"r²SCAN+rVV10": "Pmm2, with a polar distortion", "PBEsol": "Pmm2, with a polar distortion", "LDA": "Pmm2, with a polar distortion"}, "a_b_c_A": {"r²SCAN+rVV10": [4.131, 4.124, 4.146], "PBEsol": [4.116, 4.115, 4.13]}, "angles_deg": {"r²SCAN+rVV10": [90.0, 90.0, 90.0], "PBEsol": [90.0, 90.0, 90.0]}, "volume_per_formula_unit_A3": {"r²SCAN+rVV10": 70.62, "PBEsol": 69.96}, "mean_polar_shift_of_Zr_along_a_b_c_A": {"r²SCAN+rVV10": [0.0, 0.081, 0.0], "PBEsol": [0.0, 0.088, 0.0]}, "polarisation_of_the_ions'_shifts_by_formal_charges_uC_per_cm2": {"r²SCAN+rVV10": 18.2, "PBEsol": 19.7}, "mean_angle_at_the_anions_that_join_octahedra_deg": {"r²SCAN+rVV10": 160.5, "PBEsol": 159.9}, "what_explains_them_in_r²SCAN+rVV10": {"by_element": {"Gd": {"mean_bond_A": 2.432, "shortest_bond_A": 2.316, "coordination": 6.7, "largest_shift_A": 0.68, "mean_PBEsol_born_charge_along_a_b_c_e": [3.92, 3.75, 3.88]}, "Ba": {"mean_bond_A": 2.851, "shortest_bond_A": 2.638, "coordination": 10.2, "largest_shift_A": 0.18, "mean_PBEsol_born_charge_along_a_b_c_e": [2.73, 2.65, 2.77]}, "Zr": {"mean_bond_A": 2.1, "shortest_bond_A": 2.035, "coordination": 5.9, "largest_shift_A": 0.1, "mean_PBEsol_born_charge_along_a_b_c_e": [5.98, 5.76, 5.88]}, "O": {"largest_shift_A": 0.63, "mean_PBEsol_born_charge_along_a_b_c_e": [-2.89, -2.78, -2.86]}}, "framework's_bonds": {"ideal": 48, "lost": 0, "new": 0}, "valence_edge": {"over_the_mean_potential_at_the_oxygen_cores_eV": 121.71, "elements'_shares": {"O": 0.96}}, "conduction_edge": {"over_the_mean_potential_at_the_oxygen_cores_eV": 125.75, "elements'_shares": {"Zr": 0.83, "O": 0.1, "Ba": 0.05}}}, "changes": {"from": "perovskite BaZrO₃, stress-free", "1000 over the mean static permittivity": {"r²SCAN+rVV10": 11.7, "PBEsol": 12.7, "methods_agree_on_the_sign": "yes"}, "the permittivity between fields of ±1 MV/cm along the most polarisable axis": {"r²SCAN+rVV10": -15.5, "PBEsol": -21.3, "methods_agree_on_the_sign": "yes"}, "the gap, in eV": {"r²SCAN+rVV10": 0.3, "PBEsol": 0.27, "HSE06": 0.33, "dielectric-dependent hybrid": 0.36, "methods_agree_on_the_sign": "yes"}}, "r²SCAN+rVV10_structure": {"cell_A": [[8.261, 0.0, 0.0], [0.0, 8.249, 0.0], [0.0, 0.0, 8.291]], "fractional_positions": {"Gd": "0.0000 0.0758 0.0000; 0.0000 0.5320 0.0000", "Ba": "0.0000 0.0128 0.5000; 0.0000 0.5013 0.5000; 0.5000 0.9886 0.0000; 0.5000 0.5011 0.0000; 0.5000 0.5151 0.5000", "Zr": "0.2543 0.2517 0.2537; 0.2543 0.2517 0.7463; 0.2476 0.7550 0.2488; 0.2476 0.7550 0.7512; 0.7457 0.2517 0.2537; 0.7457 0.2517 0.7463; 0.7524 0.7550 0.2488; 0.7524 0.7550 0.7512", "O": "0.1898 0.2904 0.0000; 0.0000 0.2543 0.2684; 0.2071 0.9988 0.1949; 0.2616 0.2296 0.5000; 0.0000 0.2543 0.7316; 0.2071 0.9988 0.8051; 0.2417 0.6997 0.0000; 0.0000 0.6974 0.2257; 0.2683 0.4973 0.2721; 0.2220 0.7655 0.5000; 0.0000 0.6974 0.7743; 0.2683 0.4973 0.7279; 0.8102 0.2904 0.0000; 0.5000 0.2347 0.2032; 0.7929 0.9988 0.1949; 0.7384 0.2296 0.5000; 0.5000 0.2347 0.7968; 0.7929 0.9988 0.8051; 0.7583 0.6997 0.0000; 0.5000 0.7593 0.2408; 0.7317 0.4973 0.2721; 0.7780 0.7655 0.5000; 0.5000 0.7593 0.7592; 0.7317 0.4973 0.7279"}}, "notes_on_the_results": {"doubts": ["In r²SCAN+rVV10 and PBEsol the cell is polar, so its permittivity may be a frozen ferroelectric's, and far from that at room temperature."]}, "run_times": ["a search with the learned potential PET-MAD (39 atoms): 233 s on 16 vCPUs (AMD EPYC).", "a search with the learned potential PET-MAD (39 atoms): 218 s on 32 vCPUs (Intel Xeon).", "PBEsol relaxation in VASP, 7 runs (39 atoms): 405 to 796 s each on 32 vCPUs (AMD EPYC, Intel Xeon).", "PBEsol forces on displaced atoms in VASP, 4 runs (39 atoms): 1,223 to 1,981 s each on 32 vCPUs (AMD EPYC, Intel Xeon).", "r²SCAN+rVV10 relaxation in VASP (39 atoms): 1,640 s on 32 vCPUs (AMD EPYC).", "PBEsol permittivity and Born charges by perturbation theory in VASP, 2 runs (39 atoms): 2,360 to 2,642 s each on 32 vCPUs (AMD EPYC, Intel Xeon).", "r²SCAN+rVV10 forces on displaced atoms in VASP, 5 runs (39 atoms): 972 to 2,272 s each on 32 vCPUs (Intel Xeon).", "r²SCAN+rVV10 relaxation under constant forces in VASP (39 atoms): 1,074 s on 32 vCPUs (Intel Xeon).", "r²SCAN+rVV10 levels on a fine mesh in VASP (39 atoms): 1,050 s on 32 vCPUs (AMD EPYC).", "PBEsol relaxation under constant forces in VASP (39 atoms): 299 s on 32 vCPUs (Intel Xeon).", "PBEsol levels on a fine mesh in VASP, 2 runs (39 atoms): 629 to 657 s each on 32 vCPUs (AMD EPYC).", "LDA relaxation in VASP (39 atoms): 349 s on 32 vCPUs (AMD EPYC).", "LDA forces on displaced atoms in VASP, 2 runs (39 atoms): 627 to 2,001 s each on 32 vCPUs (Intel Xeon).", "LDA permittivity and Born charges by perturbation theory in VASP (39 atoms): 2,566 s on 32 vCPUs (Intel Xeon).", "LDA relaxation under constant forces in VASP (39 atoms): 308 s on 32 vCPUs (AMD EPYC).", "LDA levels on a fine mesh in VASP (39 atoms): 511 s on 32 vCPUs (Intel Xeon).", "HSE06 single point in VASP (39 atoms): 1,134 s on 32 vCPUs (AMD EPYC).", "dielectric-dependent hybrid single point in VASP (39 atoms): 1,159 s on 32 vCPUs (Intel Xeon)."]}